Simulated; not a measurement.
{"case": "Pb in place of Ge or Si at the interface of Si on Si₀.₇₅Ge₀.₂₅(001)", "method": "The results below are calculated by density functional theory, and not measured. Each follows the name of its functional. The learned potential PET-MAD relaxed 184 starting structures. From its lowest and displacements of the best, r²SCAN in our DFT code (PAW, 500 eV, Gaussian smearing of 0.1 eV) relaxed 23 to 0.02 eV/Å on a shifted 3×3 k-mesh, and gave the listed sites' values on 7×7. The cell keeps the clean superlattice's size. HSE06, also in our DFT code, ran on the whole cell at r²SCAN's structures. Its value is its difference from r²SCAN on 3×3, added to r²SCAN's. Taking that on 2×2 instead moves the energies and shifts that are given by up to 0.01 eV. Band edges are the bulk crystal's in the same functional, placed in the cell by the potential at its atoms. For the lower density, only each region's lowest site, and any undistorted rival of a distorted one, were relaxed again by r²SCAN in a wider cell, with spin where they had it and values on 4×4. The meshes leave a change of under about 0.03 eV between the densities unresolved. A site has spin only where a moment is given. Nothing has spin–orbit coupling.", "check_against_measurements": "Eight partition energies, of B, P and As between Si or Ge and SiGe and of Be and Zn at junctions on GaAs and InP, were compared with values worked out from measured concentrations, after scaling to the measured alloy where that differed. r²SCAN had the preferred side right in all eight and missed them by 0.05 eV (root mean square), and HSE06 by 0.07 eV, against 0.12 eV for guessing no preference. Arsenic was tested only against Ge, and the values on Si are means over two ordered alloys, of which that with 25% Ge gave P no preference. No measurement tested the segregation energies to the interface itself, the shifts, the offsets, any interstitial, any other dopant or host, or any other sort of junction.", "numerical_checks": "In 13 cases at such junctions, r²SCAN single points in VASP came within 0.02 eV of our DFT code's for one segregation energy each and any shift, and a finer k-mesh moved those by up to 0.02 eV. A longer search found no lower site for that energy. In eight more, with Li, Na, Cu, Br, Tl, Pb, Sc and Cd, r²SCAN in VASP came within 0.03 eV.", "limits": "This is one ordered interface at 0 K, with one dopant atom in each cell. It has no steps, dislocations, vacancies, clusters or second phases, which can dominate a real sample, and nothing tests whether so much of the dopant would dissolve.", "interface": "Calculated figures here are r²SCAN's, unless another method is named. The cell is a coherent (001) superlattice of 27 Å of Si₀.₇₅Ge₀.₂₅ and 27 Å of Si, in the diamond structure, at r²SCAN's lattice constant of Si₀.₇₅Ge₀.₂₅ (a = 5.495 Å). The Si is stretched by 0.9% in the plane. The Si₀.₇₅Ge₀.₂₅ is an ordered stand-in for the random alloy, in which every atom has one Ge and three Si neighbours. Its planes come in pairs, alternately of pure Si and half Ge, and it ends at both faces in one plane of pure Si. The atoms and the period were relaxed in r²SCAN from the ideal lattice's sites. No intermixed or stepped interface was tried, and there are no dislocations.", "definitions": "The segregation energy is that of the cell with Pb on the lowest site found at the interface, less that with it on the lowest found in one side's interior, both in place of Ge or Si. It is negative where the dopant prefers the interface, which reaches from about 3.7 Å under the boundary to 2.7 Å over it. The boundary is the height at which Si₀.₇₅Ge₀.₂₅, below, meets Si. The energies in sites count from that lowest site at the interface. Every cell is neutral and has one dopant, so in an interior too the dopants form a sheet. Its carriers can pass to the other side, 1 to 2 nm away, so that reference isn't a bulk crystal's at a set Fermi level. The shift is the rise that the dopant gives to the bands of Si against those of Si₀.₇₅Ge₀.₂₅, from the electrostatic potential at each side's deep atoms, followed along its slope to the boundary. Only one of the cell's two interfaces is doped. An offset is the edge of Si less that of Si₀.₇₅Ge₀.₂₅. Pb was also tried as an interstitial, with DFT only where the potential put that near the lowest. Sites that replace different atoms are compared at the chemical potentials that the crystals Si₃Ge and Si set.", "warnings": ["The alloy is one ordered arrangement. In r²SCAN two such alloys on Si departed from a steady trend with Ge by about 0.1 eV in the conduction offset and 0.06 eV in donors' energies, so smaller values needn't have a random alloy's sign."], "dopant_density_in_1e14_per_cm2": 1.66, "segregation_energy_eV": {"from the interior of Si₀.₇₅Ge₀.₂₅": {"r2SCAN": -0.02, "HSE06": -0.02}, "from the interior of Si": {"r2SCAN": -0.03, "HSE06": -0.03}}, "band_offset_shift_eV": {"r2SCAN": 0.0, "HSE06": 0.0}, "lowest_site_at_the_interface": {"relaxed_in": "r2SCAN", "place": "the second atomic layer of Si", "sort": "in place of Si", "height_over_the_boundary_A": 2.0, "neighbours": "4 Si at 2.57 to 2.58 Å", "replaces_atom": 87}, "partition_energy_eV": {"inside Si less inside Si₀.₇₅Ge₀.₂₅": {"r2SCAN": 0.01, "HSE06": 0.01}}, "band_offsets_eV": {"r2SCAN": {"clean": {"valence": -0.06, "conduction": -0.06}, "doped": {"valence": -0.06, "conduction": -0.06}}, "HSE06": {"clean": {"valence": -0.09, "conduction": -0.06}, "doped": {"valence": -0.09, "conduction": -0.06}}}, "at_a_lower_density_in_r2SCAN": {"dopant_density_in_1e14_per_cm2": 0.83, "segregation_energy_eV": {"from the interior of Si₀.₇₅Ge₀.₂₅": -0.02, "from the interior of Si": -0.03}, "band_offset_shift_eV": 0.0, "neighbours_at_the_interface": "4 Si at 2.59 Å"}, "sites": [{"relaxed_in": "r2SCAN", "place": "the interior of Si₀.₇₅Ge₀.₂₅", "sort": "in place of Si", "height_over_the_boundary_A": -15.8, "neighbours": "3 Si at 2.57 Å and 1 Ge at 2.61 Å", "replaces_atom": 33, "counts_as_the_interface": false, "energy_eV": {"r2SCAN": 0.02, "HSE06": 0.02}}, {"relaxed_in": "r2SCAN", "place": "the interior of Si₀.₇₅Ge₀.₂₅", "sort": "in place of Ge", "height_over_the_boundary_A": -14.4, "neighbours": "3 Si at 2.57 Å and 1 Ge at 2.61 Å", "replaces_atom": 37, "counts_as_the_interface": false, "energy_eV": {"r2SCAN": 0.02}}, {"relaxed_in": "r2SCAN", "place": "the sixth atomic layer of Si₀.₇₅Ge₀.₂₅", "sort": "in place of Si", "height_over_the_boundary_A": -7.5, "neighbours": "3 Si at 2.57 Å and 1 Ge at 2.61 Å", "replaces_atom": 59, "counts_as_the_interface": false, "energy_eV": {"r2SCAN": 0.01}}, {"relaxed_in": "r2SCAN", "place": "the third atomic layer of Si₀.₇₅Ge₀.₂₅", "sort": "in place of Ge", "height_over_the_boundary_A": -3.4, "neighbours": "3 Si at 2.57 Å and 1 Ge at 2.61 Å", "replaces_atom": 69, "counts_as_the_interface": true, "energy_eV": {"r2SCAN": 0.01}, "band_offset_shift_eV": {"r2SCAN": 0.01}}, {"relaxed_in": "r2SCAN", "place": "the second atomic layer of Si₀.₇₅Ge₀.₂₅", "sort": "in place of Ge", "height_over_the_boundary_A": -2.0, "neighbours": "3 Si at 2.57 Å and 1 Ge at 2.61 Å", "replaces_atom": 73, "counts_as_the_interface": true, "energy_eV": {"r2SCAN": 0.01}, "band_offset_shift_eV": {"r2SCAN": 0.0}}, {"relaxed_in": "r2SCAN", "place": "the first atomic layer of Si₀.₇₅Ge₀.₂₅", "sort": "in place of Si", "height_over_the_boundary_A": -0.7, "neighbours": "3 Si at 2.57 Å and 1 Ge at 2.61 Å", "replaces_atom": 77, "counts_as_the_interface": true, "energy_eV": {"r2SCAN": 0.01, "HSE06": 0.01}, "band_offset_shift_eV": {"r2SCAN": 0.01, "HSE06": 0.01}}, {"relaxed_in": "r2SCAN", "place": "the second atomic layer of Si", "sort": "in place of Si", "height_over_the_boundary_A": 2.0, "neighbours": "4 Si at 2.57 to 2.58 Å", "replaces_atom": 87, "counts_as_the_interface": true, "energy_eV": {"r2SCAN": 0.0, "HSE06": 0.0}, "band_offset_shift_eV": {"r2SCAN": 0.0, "HSE06": 0.0}}, {"relaxed_in": "r2SCAN", "place": "the interior of Si", "sort": "in place of Si", "height_over_the_boundary_A": 12.8, "neighbours": "4 Si at 2.57 Å", "replaces_atom": 117, "counts_as_the_interface": false, "energy_eV": {"r2SCAN": 0.03, "HSE06": 0.03}}], "change_in_an_electrons_potential_energy": {"about": "In r²SCAN, with the dopant on that lowest site: the median over the other atoms in slices of 4 Å, against the deep atoms of Si₀.₇₅Ge₀.₂₅.", "height_over_the_boundary_A": [-25, -22, -19, -14, -10, -6, -2, 2, 6, 10, 14, 18, 22, 26], "eV": [0.0, 0.0, 0.0, 0.0, 0.0, 0.0, -0.03, 0.02, -0.02, 0.0, 0.0, 0.0, 0.0, 0.0]}, "structures": {"about": "Cartesian positions in Å, both relaxed in r²SCAN. The doped one has the lowest site at the interface, and began from PET-MAD's relaxed structure. Atoms count from 1.", "cell": [[7.7711, 0.0, 0.0], [0.0, 7.7711, 0.0], [0.0, 0.0, 54.504]], "boundary_z": 27.49, "clean": ["Si 3.889 1.916 0.688", "Si 0.004 5.802 0.689", "Si 3.889 5.855 0.688", "Si 0.003 1.969 0.688", "Ge -0.028 0.000 2.053", "Ge 3.858 3.886 2.053", "Si 3.914 0.000 2.068", "Si 0.029 3.886 2.067", "Ge 1.962 0.000 3.456", "Ge 5.848 3.885 3.457", "Si 5.813 0.000 3.469", "Si 1.928 3.885 3.469", "Si 1.944 1.959 4.836", "Si 5.830 5.844 4.836", "Si 1.944 5.811 4.836", "Si 5.830 1.926 4.836", "Si 3.887 1.922 6.182", "Si 0.001 5.807 6.182", "Si 3.887 5.848 6.182", "Si 0.001 1.963 6.182", "Ge -0.022 -0.001 7.554", "Ge 3.863 3.885 7.553", "Si 3.906 0.000 7.556", "Si 0.021 3.885 7.557", "Ge 1.964 0.000 8.957", "Ge 5.849 3.885 8.956", "Si 5.809 -0.001 8.958", "Si 1.924 3.885 8.958", "Si 1.942 1.961 10.330", "Si 5.828 5.847 10.330", "Si 1.942 5.809 10.330", "Si 5.828 1.923 10.330", "Si 3.885 1.923 11.676", "Si -0.001 5.808 11.676", "Si 3.885 5.848 11.676", "Si -0.001 1.962 11.676", "Ge -0.023 -0.001 13.049", "Ge 3.862 3.885 13.049", "Si 3.903 0.000 13.050", "Si 0.018 3.885 13.050", "Ge 1.962 0.001 14.452", "Ge 5.848 3.886 14.452", "Si 5.807 0.000 14.451", "Si 1.921 3.886 14.451", "Si 1.941 1.963 15.825", "Si 5.825 5.848 15.825", "Si 1.940 5.809 15.825", "Si 5.826 1.924 15.824", "Si 3.883 1.924 17.171", "Si -0.003 5.810 17.170", "Si 3.883 5.848 17.171", "Si -0.003 1.963 17.170", "Ge -0.023 0.000 18.544", "Ge 3.862 3.886 18.544", "Si 3.902 0.001 18.543", "Si 0.016 3.886 18.543", "Ge 1.963 0.001 19.948", "Ge 5.847 3.886 19.947", "Si 5.805 0.001 19.944", "Si 1.919 3.886 19.944", "Si 1.940 1.965 21.319", "Si 5.826 5.849 21.319", "Si 1.940 5.808 21.319", "Si 5.825 1.923 21.319", "Si 3.882 1.927 22.665", "Si -0.003 5.813 22.665", "Si 3.882 5.846 22.665", "Si -0.003 1.960 22.665", "Ge -0.020 0.001 24.044", "Ge 3.865 3.887 24.044", "Si 3.900 0.001 24.032", "Si 0.014 3.886 24.032", "Ge 1.969 0.000 25.447", "Ge 5.855 3.885 25.448", "Si 5.799 0.000 25.433", "Si 1.913 3.886 25.433", "Si 1.939 1.969 26.813", "Si 5.825 5.856 26.812", "Si 1.939 5.802 26.813", "Si 5.825 1.916 26.813", "Si 3.882 1.950 28.161", "Si -0.003 5.835 28.162", "Si 3.882 5.821 28.161", "Si -0.003 1.936 28.161", "Si 0.005 0.000 29.520", "Si 3.891 3.885 29.520", "Si 3.876 0.000 29.507", "Si -0.009 3.886 29.508", "Si 1.943 0.000 30.871", "Si 5.829 3.885 30.871", "Si 5.824 0.000 30.859", "Si 1.938 3.885 30.859", "Si 1.941 1.946 32.217", "Si 5.827 5.831 32.217", "Si 1.941 5.825 32.217", "Si 5.827 1.940 32.217", "Si 3.884 1.944 33.569", "Si -0.001 5.829 33.568", "Si 3.884 5.827 33.568", "Si -0.002 1.942 33.569", "Si 0.000 0.000 34.921", "Si 3.885 3.886 34.921", "Si 3.883 0.000 34.919", "Si -0.002 3.886 34.919", "Si 1.942 0.000 36.273", "Si 5.828 3.885 36.273", "Si 5.827 0.000 36.271", "Si 1.941 3.885 36.271", "Si 1.942 1.943 37.624", "Si 5.827 5.829 37.623", "Si 1.942 5.828 37.623", "Si 5.827 1.942 37.623", "Si 3.885 1.943 38.975", "Si -0.001 5.828 38.975", "Si 3.885 5.828 38.975", "Si -0.001 1.943 38.975", "Si 0.000 0.000 40.326", "Si 3.885 3.885 40.327", "Si 3.885 0.000 40.327", "Si -0.001 3.886 40.327", "Si 1.942 0.000 41.678", "Si 5.828 3.886 41.678", "Si 5.828 0.000 41.678", "Si 1.943 3.886 41.678", "Si 1.943 1.943 43.030", "Si 5.828 5.828 43.030", "Si 1.943 5.829 43.030", "Si 5.828 1.943 43.030", "Si 3.886 1.943 44.381", "Si 0.000 5.828 44.381", "Si 3.886 5.829 44.381", "Si 0.000 1.943 44.382", "Si 0.000 0.000 45.732", "Si 3.886 3.886 45.732", "Si 3.886 0.000 45.734", "Si 0.001 3.886 45.734", "Si 1.942 0.001 47.084", "Si 5.828 3.886 47.084", "Si 5.830 0.001 47.085", "Si 1.945 3.886 47.086", "Si 1.944 1.942 48.437", "Si 5.829 5.828 48.436", "Si 1.944 5.830 48.436", "Si 5.829 1.944 48.436", "Si 3.887 1.941 49.788", "Si 0.001 5.826 49.788", "Si 3.887 5.831 49.788", "Si 0.001 1.946 49.788", "Si -0.001 0.001 51.133", "Si 3.885 3.886 51.133", "Si 3.890 0.000 51.146", "Si 0.004 3.886 51.146", "Si 1.938 0.000 52.485", "Si 5.823 3.886 52.485", "Si 5.837 0.000 52.498", "Si 1.952 3.886 52.497", "Si 1.946 1.936 53.843", "Si 5.832 5.821 53.844", "Si 1.946 5.836 53.843", "Si 5.831 1.950 53.844"], "doped": ["Si 3.888 1.919 0.695", "Si 0.003 5.804 0.695", "Si 3.888 5.858 0.695", "Si 0.003 1.972 0.695", "Ge -0.028 0.003 2.056", "Ge 3.858 3.888 2.056", "Si 3.914 0.003 2.071", "Si 0.028 3.888 2.070", "Ge 1.962 0.003 3.456", "Ge 5.847 3.888 3.455", "Si 5.813 0.003 3.468", "Si 1.927 3.888 3.468", "Si 1.944 1.962 4.831", "Si 5.830 5.847 4.831", "Si 1.944 5.815 4.831", "Si 5.830 1.929 4.831", "Si 3.887 1.925 6.174", "Si 0.001 5.810 6.174", "Si 3.887 5.851 6.174", "Si 0.001 1.966 6.174", "Ge -0.022 0.003 7.542", "Ge 3.864 3.888 7.542", "Si 3.907 0.003 7.544", "Si 0.021 3.888 7.545", "Ge 1.965 0.003 8.941", "Ge 5.849 3.888 8.942", "Si 5.810 0.003 8.942", "Si 1.925 3.888 8.943", "Si 1.944 1.964 10.311", "Si 5.828 5.850 10.311", "Si 1.944 5.813 10.311", "Si 5.828 1.926 10.311", "Si 3.886 1.926 11.655", "Si 0.000 5.812 11.653", "Si 3.886 5.851 11.655", "Si 0.000 1.964 11.653", "Ge -0.021 0.003 13.023", "Ge 3.864 3.888 13.023", "Si 3.905 0.003 13.026", "Si 0.020 3.888 13.021", "Ge 1.963 0.003 14.424", "Ge 5.851 3.888 14.421", "Si 5.809 0.003 14.423", "Si 1.921 3.888 14.420", "Si 1.940 1.967 15.791", "Si 5.829 5.849 15.791", "Si 1.940 5.810 15.791", "Si 5.829 1.928 15.791", "Si 3.885 1.931 17.130", "Si -0.001 5.811 17.138", "Si 3.885 5.846 17.130", "Si -0.001 1.965 17.138", "Ge -0.022 0.003 18.507", "Ge 3.864 3.888 18.507", "Si 3.904 0.003 18.489", "Si 0.018 3.888 18.510", "Ge 1.973 0.002 19.895", "Ge 5.847 3.888 19.911", "Si 5.797 0.003 19.893", "Si 1.923 3.888 19.908", "Si 1.948 1.957 21.271", "Si 5.818 5.859 21.271", "Si 1.948 5.818 21.271", "Si 5.818 1.917 21.271", "Si 3.883 1.927 22.629", "Si -0.003 5.834 22.598", "Si 3.883 5.849 22.630", "Si -0.002 1.942 22.598", "Ge -0.020 0.002 24.010", "Ge 3.866 3.888 24.009", "Si 3.900 0.002 24.002", "Si 0.016 3.888 23.912", "Ge 1.969 0.002 25.422", "Ge 5.901 3.888 25.356", "Si 5.799 0.002 25.406", "Si 1.870 3.888 25.343", "Si 1.906 2.002 26.750", "Si 5.852 5.827 26.752", "Si 1.906 5.774 26.751", "Si 5.852 1.949 26.752", "Si 3.880 2.108 28.017", "Si -0.005 5.833 28.157", "Si 3.881 5.669 28.018", "Si -0.005 1.943 28.157", "Si 0.003 0.002 29.528", "Si 3.889 3.888 29.517", "Pb 3.871 0.004 29.502", "Si -0.011 3.888 29.510", "Si 1.791 0.002 31.017", "Si 5.833 3.888 30.881", "Si 5.969 0.003 31.001", "Si 1.931 3.888 30.869", "Si 1.910 1.977 32.282", "Si 5.853 5.805 32.281", "Si 1.911 5.799 32.281", "Si 5.854 1.972 32.281", "Si 3.882 1.947 33.600", "Si -0.004 5.791 33.660", "Si 3.882 5.829 33.600", "Si -0.004 1.985 33.662", "Si -0.002 0.003 34.964", "Si 3.884 3.888 34.961", "Si 3.881 0.002 34.954", "Si -0.004 3.889 35.037", "Si 1.943 0.003 36.314", "Si 5.808 3.888 36.342", "Si 5.823 0.002 36.312", "Si 1.958 3.888 36.340", "Si 1.948 1.939 37.675", "Si 5.818 5.838 37.675", "Si 1.948 5.837 37.675", "Si 5.818 1.938 37.675", "Si 3.883 1.938 39.030", "Si -0.002 5.833 39.016", "Si 3.883 5.839 39.031", "Si -0.002 1.943 39.016", "Si -0.001 0.003 40.368", "Si 3.884 3.888 40.369", "Si 3.884 0.003 40.384", "Si -0.002 3.888 40.364", "Si 1.938 0.003 41.723", "Si 5.828 3.888 41.716", "Si 5.831 0.003 41.723", "Si 1.940 3.888 41.716", "Si 1.940 1.947 43.068", "Si 5.829 5.829 43.068", "Si 1.940 5.830 43.068", "Si 5.829 1.947 43.068", "Si 3.885 1.946 44.414", "Si -0.001 5.829 44.417", "Si 3.885 5.831 44.414", "Si -0.001 1.947 44.417", "Si -0.001 0.003 45.763", "Si 3.885 3.888 45.762", "Si 3.886 0.003 45.763", "Si 0.000 3.888 45.767", "Si 1.942 0.003 47.110", "Si 5.826 3.888 47.112", "Si 5.829 0.003 47.112", "Si 1.944 3.888 47.114", "Si 1.944 1.944 48.460", "Si 5.828 5.830 48.460", "Si 1.944 5.832 48.460", "Si 5.828 1.946 48.460", "Si 3.886 1.943 49.809", "Si 0.001 5.829 49.808", "Si 3.886 5.834 49.809", "Si 0.001 1.948 49.808", "Si -0.002 0.003 51.150", "Si 3.884 3.888 51.150", "Si 3.889 0.003 51.163", "Si 0.004 3.888 51.162", "Si 1.937 0.003 52.499", "Si 5.823 3.888 52.498", "Si 5.837 0.003 52.511", "Si 1.951 3.888 52.511", "Si 1.945 1.938 53.853", "Si 5.831 5.824 53.853", "Si 1.945 5.838 53.853", "Si 5.831 1.953 53.853"]}, "run_times": ["r²SCAN relaxation in our DFT code, 28 runs (160 to 320 atoms): 92 to 545 s each on 16 vCPUs (AMD EPYC, Intel Xeon).", "search of the dopant's sites with the learned potential PET-MAD (160 atoms): 293 s on 16 vCPUs (Intel Xeon).", "r²SCAN single point in our DFT code, 21 runs (2 to 160 atoms): 8 to 349 s each on 16 vCPUs (AMD EPYC).", "HSE06 single point in our DFT code, 5 runs (160 atoms): 128 to 146 s each on 32 vCPUs (AMD EPYC).", "HSE06 single point in our DFT code, 5 runs (160 atoms): 87 to 118 s each on 16 vCPUs (AMD EPYC).", "r²SCAN single point in our DFT code, 4 runs (320 atoms): 146 to 389 s each on 32 vCPUs (AMD EPYC, Intel Xeon).", "r²SCAN band edges of a bulk crystal in our DFT code, 4 runs (2 to 8 atoms): 5 to 10 s each on 16 vCPUs (AMD EPYC).", "HSE06 band edges of a bulk crystal in our DFT code, 2 runs (2 to 8 atoms): 11 to 12 s each on 16 vCPUs (AMD EPYC)."]}